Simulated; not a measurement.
{"formula": "CuCrO2", "space_group": "R-3m", "property": "the optical frequencies, with the atoms that move in each", "method": {"name": "lattice dynamics at Γ, starting from the crystal as relaxed in r²SCAN+rVV10", "program": "our DFT code", "run_in": "r²SCAN+rVV10", "as_run": ["Our DFT code calculated the vibrations at Γ from displacements in r²SCAN+rVV10, for the relaxed crystal, in its magnetic order and averaged over that order's domains."], "in_general": "The harmonic frequencies at the zone centre of the primitive cell are calculated in the ground state's own method and magnetic order, for a metal or an insulator. They leave out the longitudinal shift, anharmonicity and the rest of the zone, so they can't show that a crystal is stable. Against 15 or more crystals' measurements, r²SCAN's and HSE06's highest frequency was typically 2 or 3% off, more if soft. Our DFT code gives the force constants, or VASP the forces on displaced atoms, from which our own scripts take them. The scripts impose the crystal's symmetry and the acoustic sum rule, and find the modes."}, "notes": ["Our DFT code calculated the vibrations at Γ from displacements in r²SCAN+rVV10, for the relaxed crystal, in its magnetic order and averaged over that order's domains."], "structure": {"cell": {"a": 2.943, "c": 17.121}, "sites": [["Cu", "3a", 0, 0, 0], ["Cr", "3b", 0, 0, 0.5], ["O", "6c", 0, 0, 0.1071]], "relaxed_in": "r²SCAN+rVV10", "starting_structure": "a measured one from the Crystallography Open Database"}, "values": {"lowest_optical_vibration_at_Γ_in_cm⁻¹": 143, "highest_vibration_at_Γ_without_the_longitudinal_shift_in_cm⁻¹": 707}, "notes_on_the_results": {"notes": ["Optical vibrations at Γ in cm⁻¹, each with the element that has the largest share of its kinetic energy: 143 (×2, 56% Cu), 384 (53% Cr), 460 (×2, 100% O), 510 (×2, 67% O), 698 (78% O), 707 (100% O). In a polar crystal these are the transverse frequencies.", "Each element's frequency in cm⁻¹, if one of its atoms moved in every primitive cell, all in step, with the other atoms held, as a root mean square over sites and directions: Cu 218, Cr 326 and O 526. That leaves out the forces between an atom and its own copies, the nearest 2.9 Å away, so an atom that moved alone could be far faster. The root mean square of all the frequencies at Γ, with the three acoustic ones as zero, is 420 cm⁻¹."]}, "run_times": {"this_calculation": ["Our DFT code, r²SCAN+rVV10 finite-difference Γ-point phonons with their ground state (16 atoms, 90 k-points, spin-polarised): 19 min on 16 vCPUs (AMD EPYC)."]}}